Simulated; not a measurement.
{"formula": "Na3Bi2VSe6", "space_group": "C2/m", "property": "refractive index and optical absorption", "method": {"name": "r²SCAN+rVV10 by independent particles, moved to HSE06's gap, without excitons, local fields, phonons or spin–orbit coupling", "program": "dft", "known_error": "We have no test on magnets, and in our tests on 54 other crystals with direct gaps over 1.2 eV, it missed the refractive index measured below the gap by 3% on average."}, "notes": ["Spin–orbit coupling, which is left out, narrows the band gap by an estimated 0.06 eV, and may move the onsets by as much.", "HSE06 can open a false gap in a magnetic chalcogenide, pnictide or intermetallic compound of V, Cr, Fe, Co or Ni that is really a metal, or make a real gap far too wide: in one of our tests three times the measured one.", "The onsets share the error of HSE06's gap. In our tests on 44 magnetic insulators of 3d metals, HSE06 missed the measured gap, mostly an edge of absorption, by 0.7 eV on average, and was usually too wide.", "Coordinates of k are in the reciprocal axes of the conventional cell.", "The remaining notes are on the crystal's structure and ground state.", "Without spin–orbit coupling, the gap in r²SCAN+rVV10 of a compound of Pb, Bi or Po can be far wider than the real one, as it is in PbTe and Bi₂Te₃.", "r²SCAN+rVV10 can choose the wrong magnetic order, or give one to a crystal that really has none."], "caution": "Some of these results are doubtful; see the notes after them.", "values": {"refractive_index_at_long_wavelengths": 3.0, "electronic_permittivity": 8.97, "refractive_index_at_589_nm": 2.77, "refractive_index_at_589_nm_by_polarisation": {"at 30° from a": 2.4, "nearly perpendicular to the ab plane": 2.66, "at 30° from b": 3.2}, "birefringence_at_long_wavelengths": 0.721, "birefringence_at_589_nm": 0.8, "abbe_number": null, "onset_of_direct_absorption_at_1_per_μm_eV": 1.46, "onset_above_band_gap_eV": 0.06, "onset_of_direct_absorption_at_10_per_μm_eV": 1.52, "direct_absorption_at_589_nm_per_μm": 5.6, "efficiency_of_an_ideal_solar_cell_0.5_μm_thick_by_direct_absorption_percent": 30.7}, "structure": {"cell": {"a": 7.04, "b": 12.201, "c": 7.254, "beta": 108.97}, "sites": [["Na", "2a", 0, 0, 0], ["Na", "4g", 0, 0.3231, 0], ["Bi", "4h", 0, 0.1656, 0.5], ["V", "2d", 0, 0.5, 0.5], ["Se", "4i", 0.277, 0, 0.7273], ["Se", "8j", 0.2285, 0.3479, 0.7284]], "relaxed_in": "r²SCAN+rVV10", "starting_structure": "a calculated one from the Alexandria database"}, "ground_state": {"method": "r²SCAN+rVV10", "program": "dft", "energy_above_hull_meV_per_atom": 26, "magnetic_order": "ferromagnetic"}, "notes_on_the_results": {"notes": ["Every transition is moved up by 1.11 eV, which makes the least direct gap 1.46 eV, as in HSE06. The band gap in HSE06 is 1.39 eV, and without phonons nothing is absorbed between the two.", "The transition across r²SCAN+rVV10's least direct gap, at a point near k = (0.22, 0.15, 0.26), is weak: its Kane energy 2|p|²/m is 0.25 eV, as a mean over polarisations. The first transition at that point whose mean Kane energy is 1 eV or more lies 2.04 eV higher. But absorption is strong just above that gap, so the transition across the least direct gap doesn't describe the edge.", "Some polarisation reaches 1 per μm at 1.46 eV, and at 1.55 eV all of them do, a spread of 0.10 eV. The first polarisation lies at 31° from a and the last at 31° from b, 90° apart.", "Up to 8 eV, the mean ε₂, smoothed by 0.1 eV, has peaks of 6.2 at 1.7 eV and 17 at 4.7 eV.", "Light of 589 nm lies above the direct gap, so the index there is the real part of a complex one, which we haven't tested and which can change fast with the wavelength. The mean index rises by 0.5312 from 656 to 486 nm, for an Abbe number of 3.3, which doesn't count, since the crystal absorbs at or near those wavelengths.", "Sunlight (AM1.5G) offers 33.1 mA/cm² above the band gap of 1.39 eV, of which a film 500 nm thick on a mirror, with no reflection at its front, absorbs 30.5 by direct transitions. With only the radiative loss of a perfect absorber with that gap, a film's efficiency would be 30.7%. That is as uncertain as the absorption near the edge.", "The shift exceeds the gap that it corrects, so the strength of the absorption near the edge is uncertain. Where that absorption is strong, the index is uncertain too, even at long wavelengths. In a magnet one shift for all transitions is crude, and those within an ion's own shell, which colour many such crystals, are missing. Its magnetic order, with its orbitals, has less symmetry than the given structure, and so adds to any difference between polarisations. Domains, or warmth, would average that part out. If p, d or f levels of Bi form a band edge, spin–orbit coupling mixes them, which can brighten a weak or forbidden transition, though not one that parity forbids, and can shrink the spread between polarisations.", "The remaining notes are on the crystal's structure and ground state.", "A distortion to a lower symmetry strains the crystal by up to 0.2% and shifts atoms by up to 0.02 Å, which is averaged out in the structure that is given."]}, "run_times": {"this_property": ["HSE06 single point with band energies (12 atoms, 3×3×3 k-mesh, bands at 12 k-points, spin-polarised): 58 s on 16 vCPUs (AMD EPYC).", "r²SCAN+rVV10 single point with independent-particle optics (12 atoms, 180 k-points, 144 bands, k·p interpolation between the k-points, spin-polarised): 2.8 min on 16 vCPUs (Intel Xeon).", "r²SCAN+rVV10 single point with independent-particle optics (12 atoms, 180 k-points, 1 k-point for the optics, 21 empty bands, spin-polarised): 16 min on 16 vCPUs (Intel Xeon).", "Together these used 5.2 vCPU-hours."]}}